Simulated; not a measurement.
{"formula": "Rb2UO2I4", "space_group": "C2/m", "property": "effective masses", "method": {"name": "r²SCAN+rVV10 without spin–orbit coupling or phonons, as the bare bands' conductivity masses, averaged over each edge's carriers at 300 K", "program": "The DFT code and BoltzTraP2 26.3.1"}, "notes": ["A carrier's mass is the harmonic mean over directions.", "The distance to the next band is the least at one k-point, among the states within 0.1 eV of the edge.", "A density-of-states mass gives the effective density of states at 300 K, and can lie under the conductivity mass where a band isn't parabolic.", "Values are capped at 50 mₑ. A heavier mass is only rough, and the interpolation's noise can make it far too light.", "In reality an actinide's 5f bands are much changed by spin–orbit coupling and by correlation, which are left out, so the figures for any edge that is made of them are only a rough guide.", "Coordinates of k are in the reciprocal axes of the conventional cell.", "The remaining notes are on the crystal's structure and ground state.", "Where empty 5f levels set the gap, that in r²SCAN+rVV10 can be far narrower than a hybrid functional's, and we haven't tested it against measurement.", "With spin–orbit coupling a gap in r²SCAN+rVV10 is usually too narrow, so it needn't be nearer the real one than the gap without."], "caution": "Some of these results are doubtful; see the notes after them.", "structure": {"cell": {"a": 12.366, "b": 8.461, "c": 6.387, "beta": 97.51}, "sites": [["Rb", "4i", 0.3461, 0, 0.196], ["U", "2a", 0, 0, 0], ["O", "4i", 0.1168, 0, 0.8665], ["I", "8j", 0.1129, 0.2591, 0.2815]], "relaxed_in": "r²SCAN+rVV10", "starting_structure": "a calculated one from the Alexandria database"}, "values": {"electron_mass_mₑ": "over 50", "electron_masses_by_direction_mₑ": {"along b": 40, "at 25° from the normal to the ab plane": "over 50", "along [10−1]": "over 50"}, "electron_density_of_states_mass_mₑ": 34, "effective_density_of_conduction_states_at_300_K_per_cm3": 5e+21, "conduction_bottom_at": "zone-boundary point k = (0, 0, 0.5)", "distance_to_the_next_conduction_band_eV": 0.02, "hole_mass_mₑ": 1.3, "hole_masses_by_direction_mₑ": {"along b": 0.71, "at 17° from [101]": 1.1, "at 18° from [10−1]": 25}, "hole_density_of_states_mass_mₑ": 2.6, "effective_density_of_valence_states_at_300_K_per_cm3": 1e+20, "valence_top_at": "zone-boundary point k = (0, 0, 0.5)", "distance_to_the_next_valence_band_eV": 0.22}, "ground_state": {"method": "r²SCAN+rVV10", "program": "dft", "energy_above_hull_meV_per_atom": 67, "magnetic_order": "none"}, "notes_on_the_results": {"notes": ["Electrons, whose edge lies at the zone-boundary point k = (0, 0, 0.5): 39.7 mₑ along b, 130 at 25° from the normal to the ab plane and 630 along [10−1], with a harmonic mean of 88. Their density-of-states mass, with all bands and valleys, is 34.2 mₑ. At the edge's own wavevector, the next band lies 0.05 eV higher. Among the states within 0.1 eV of the edge, that vertical distance falls to about 0.02 eV."], "on_the_method": {"known_error": "We have no test on bands as narrow as its electrons', whose masses depend strongly on the functional, and whose real carriers often hop as small polarons."}}, "run_times": {"this_property": ["r²SCAN+rVV10 single point with band energies, 5 runs (9 atoms, 30 k-points): from 10 s (bands at 55 k-points) to 27 s (bands at 320 k-points) on 16 vCPUs (Intel Xeon), summing to 1.7 min.", "BoltzTraP2, band interpolation and Boltzmann transport (9 atoms, 8 bands, 569 irreducible k-points): 5 s on 4 vCPUs (AMD EPYC).", "Together these used 28 vCPU-minutes."]}}